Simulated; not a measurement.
{"formula": "V5W4Fe", "space_group": "P4/mmm", "property": "magnetocrystalline anisotropy and orbital moments", "method": {"name": "r²SCAN with spin–orbit coupling, in the projected form, by second variation, summed by tetrahedra", "program": "dft", "known_error": "On 20 ferromagnetic metals in our tests, given their measured structures and orders, it had the measured easy direction for 16 and the anisotropy constant within a factor of two for 10, but another order can reverse its sign. r²SCAN has no unique form for spins that can tilt. On 60 random magnets with small cells, in the DFT code but with smearing, older PAW data and coarser k-meshes, the spin–orbit part in its multicollinear form, which we trust less, differed from the projected form's by a median of 21%, and had the other sign for 6. In the projected form, second variation came within 10% of self-consistent runs for 56 of the 58 of those that had both."}, "notes": ["With so heavy an element, second variation can be a third off a self-consistent result.", "The anisotropy is for 0 K, and includes the dipolar energy. We haven't tested the orbital moments against measurements.", "The remaining notes are on the crystal's structure and ground state.", "r²SCAN puts the magnetic metals Cr, Fe and Co too low in energy beside many of their compounds, so one that has been made can seem unstable, most of all where that element is among its competing phases.", "r²SCAN can give a metal moments that are too large, or that the real one lacks, and can choose the wrong order."], "caution": "The crystal's structure or ground state is in some doubt; see the notes after the results.", "structure": {"cell": {"a": 3.048, "c": 15.18}, "sites": [["V", "1a", 0, 0, 0], ["V", "2g", 0, 0, 0.2037], ["V", "2g", 0, 0, 0.4052], ["W", "2h", 0.5, 0.5, 0.1015], ["W", "2h", 0.5, 0.5, 0.3047], ["Fe", "1d", 0.5, 0.5, 0.5]], "relaxed_in": "r²SCAN", "starting_structure": "a calculated one from the Alexandria database"}, "values": {"anisotropy_constant_MJ_per_m3": -1.3, "anisotropy_energy_meV_per_magnetic_atom": -0.38, "easy_plane_at_right_angles_to": "c", "direction_is_clear_of_the_k_point_error": true, "orbital_moments_μB": {"spins along c": {"V1": -0.003, "V3": -0.049, "W1": -0.004, "W2": -0.009, "Fe": 0.053}, "spins along a": {"V1": -0.004, "V3": -0.054, "W1": -0.001, "W2": -0.012, "Fe": 0.063}}}, "ground_state": {"method": "r²SCAN", "program": "dft", "energy_above_hull_meV_per_atom": 21, "magnetic_order": "ferrimagnetic", "kind_of_order_is_decided_in_this_method": false}, "notes_on_the_results": {"notes": ["In the calculated order, spins are opposed in all of the Fe–V3 pairs at 2.59 Å and in none of the V3–V3 pairs at 2.88 Å. An element's sites are numbered as they come in the structure. The real crystal's pattern can be another.", "Spin–orbit coupling is added to the collinear state by second variation. In r²SCAN the spin moments within atomic spheres are V3 −0.97, W1 −0.04, W2 0.14, Fe 2.40 μB. The magnetic atoms are taken to be those of V3 and Fe.", "The spins lie in the plane at right angles to c. Along c they cost 0.382 meV per magnetic atom more, so K = −1.30 MJ/m³, to within about 0.12 from the k-points and how they are summed.", "In meV per magnetic atom, the energy along a less that along c is made of −0.315 from spin–orbit coupling in second variation with smearing, −0.063 from removing the smearing and −0.004 from the dipolar fields between the atoms (without a sample's shape). Half the change in each element's spin–orbit energy is V −0.005, W −0.292, Fe −0.005. That splits what two elements cause together equally between them, and would add up to the first part if second order were exact.", "Orbital moments are means over a site's atoms, projected on orthogonalised (Löwdin) atomic orbitals, in second variation, and positive where parallel to the atom's spin.", "The dipolar part is summed over the spin density of the run without spin–orbit coupling. It leaves out each atom's field on itself, taking an atom to be all the points that lie nearest to it. With touching spheres as the atoms, it would be −0.003 meV per magnetic atom, in place of −0.004.", "In its projected form, r²SCAN sees the spin density only along the direction that is being tested, so a tilt of the spins away from that direction has no exchange field.", "The finest k-mesh has 7,776 points. The directions' energies are summed on it by tetrahedra, which have no smearing but converge more slowly with the k-mesh. The density, the spin and orbital moments and the elements' shares have a Gaussian smearing of 0.1 eV. The PAW data and the cutoff, of 561 eV, are the defaults of the DFT code.", "The remaining notes are on the crystal's structure and ground state.", "The magnetic order is undecided, since the lowest states are too close to rank with confidence."]}, "run_times": {"this_property": ["r²SCAN single point (10 atoms, 288 k-points, spin-polarised): 76 s on 4 vCPUs (Intel Xeon).", "NumPy and SciPy, dipolar sum over the spin density: 8 s on 4 vCPUs (Intel Xeon).", "r²SCAN single point with force-theorem magnetic anisotropy, continued from the converged state, 2 runs (10 atoms, 288 k-points, spin-polarised): 6.2 min (2,304-point k-mesh for the non-self-consistent bands) and 18 min (7,776-point k-mesh for the non-self-consistent bands) on 4 vCPUs (Intel Xeon).", "Together these used 1.7 vCPU-hours."]}}